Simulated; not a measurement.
{"formula": "La6MgFe2", "space_group": "Immm", "property": "Bader charges", "method": {"name": "r²SCAN, with Bader's analysis of the density", "program": "our DFT code", "known_error": "In our tests on over 100 crystals, our DFT code's and VASP's mean charges of an element differed by 0.01 e in the median, and by about 0.3 e at most, in perchlorates, where our DFT code's match a calculation with all the electrons."}, "notes": ["Sites are numbered by element in the order of the structure's list, and are given only where an element's atoms differ by 0.05 e or more.", "A Bader charge is not an oxidation state: in a salt it's usually smaller, and in an alloy it also counts how the atoms share the space.", "Our own script averages the atoms' charges, and gives any maximum of the density on a bond between two like atoms of a non-metal or metalloid to those atoms.", "Electrons between the atoms, as in an electride, count as an atom's unless the density has a maximum there.", "The remaining notes are on the crystal's structure and ground state.", "r²SCAN puts the magnetic metals Cr, Fe and Co too low in energy beside many of their compounds, so one that has been made can seem unstable, most of all where that element is among its competing phases.", "r²SCAN can give a metal moments that are too large, or that the real one lacks, and can choose the wrong order."], "values": {"mean_charges_e": {"La": 0.58, "Mg": -0.88, "Fe": -1.31}, "charges_of_unlike_sites_e": {"La1": 0.36, "La2": 0.66, "La3": 0.73, "Mg1": -0.81, "Mg2": -0.96}, "mean_basin_volumes_Å3": {"La": 32.0, "Mg": 34.3, "Fe": 25.3}}, "structure": {"cell": {"a": 10.21, "b": 10.104, "c": 10.748}, "sites": [["La", "8l", 0, 0.213, 0.2296], ["La", "8m", 0.3025, 0, 0.3119], ["La", "8n", 0.2856, 0.1843, 0], ["Mg", "2a", 0, 0, 0], ["Mg", "2c", 0.5, 0.5, 0], ["Fe", "4g", 0, 0.3803, 0], ["Fe", "4j", 0.5, 0, 0.1076]], "relaxed_in": "r²SCAN", "starting_structure": "a calculated one from the Alexandria database"}, "ground_state": {"method": "r²SCAN", "program": "our DFT code", "energy_above_hull_meV_per_atom": 103, "magnetic_order": "ferrimagnetic"}, "run_times": {"this_property": ["Our DFT code, r²SCAN single point with Bader charges (18 atoms, 192 k-points, spin-polarised): 2.9 min on 16 vCPUs (Intel Xeon)."]}}